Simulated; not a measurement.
{"formula": "RhAuSn4", "space_group": "P4/mmm", "property": "Mössbauer parameters", "of": {"nucleus": "119Sn"}, "method": {"name": "r²SCAN", "program": "dft", "known_error": "In our tests its isomer shifts missed 27 measured ones by 0.12 mm/s on average, and its splittings were typically a quarter off, and too large for tin(II)."}, "notes": ["The parameters are for atoms at rest. Velocities are for the γ ray of 23.87 keV. The splitting has the sign of eQVzz, for the excited level's tabulated quadrupole moment Q of −132 mb (Stone, IAEA, INDC(NDS)-0833, 2021).", "The isomer shift is against CaSnO₃ or SnO₂, from the density at the nucleus by a straight line that is fitted to the measured shifts of 27 sites. How well it ranks similar crystals hasn't been tested.", "Spin–orbit coupling is left out, which can move the gradients at and beside Au and Sn. In our tests it moved some heavy elements' by next to nothing, and Bi's in Bi₂Se₃ by over half.", "Where the asymmetry is near 1, the signs and Vzz's axis say little.", "The remaining notes are on the crystal's structure and ground state.", "r²SCAN puts grey tin, the reference for Sn, about 0.1 eV per atom too far below white tin, the metal (against the real difference in Mehl et al., arXiv:2010.07168). So a metal's formation energy can be about 0.1 eV too high for each Sn atom, as our fit to measured intermetallics also finds, with a wide scatter. That changes its energy above the hull only where elemental Sn is a competing phase."], "structure": {"cell": {"a": 4.589, "c": 6.568}, "sites": [["Rh", "1a", 0, 0, 0], ["Au", "1d", 0.5, 0.5, 0.5], ["Sn", "4i", 0, 0.5, 0.2372]], "relaxed_in": "r²SCAN", "starting_structure": "a calculated one from the Alexandria database"}, "values": {"sites": {"Sn": {"isomer_shift_mm_per_s": 2.19, "quadrupole_splitting_mm_per_s": 0.94, "Vzz_1e21_V_per_m2": -9.93, "asymmetry": 0.95, "Vzz_axis": "at right angles to c"}}}, "ground_state": {"method": "r²SCAN", "program": "dft", "energy_above_hull_meV_per_atom": 24, "magnetic_order": "none"}, "notes_on_the_results": {"notes": ["By Löwdin's projections, Sn's valence shell holds 1.51 s and 2.54 p electrons, of which the p orbital along the axis of Vzz holds 0.87 electrons, and the two across it 0.83 each on average. These counts move charge from anions to cations, so they compare only between sites with like neighbours, and to about 0.03 electron. In our tests an imbalance of under 0.2 electron followed the gradient poorly. In a few test crystals an s electron was worth about +3.6 mm/s of shift, and a p electron −0.4."]}, "run_times": {"this_property": ["r²SCAN single point with electric field gradients (6 atoms, 2,916 k-points): 10 s on 16 vCPUs (AMD EPYC).", "r²SCAN single point with electric field gradients (6 atoms, 1,372 k-points): 20 s on 4 vCPUs (AMD EPYC).", "r²SCAN single point (6 atoms, 640 k-points): 14 s on 4 vCPUs (AMD EPYC).", "Together these used 4.9 vCPU-minutes."]}}